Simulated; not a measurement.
{"formula": "SrMnB2O5", "space_group": "Pbca", "property": "Bader charges", "method": {"name": "r²SCAN+U (U = 1.7 eV on Mn), with Bader's analysis of the density", "program": "our DFT code", "known_error": "In our tests on over 100 crystals, our DFT code's and VASP's mean charges of an element differed by 0.01 e in the median, and by about 0.3 e at most, in perchlorates, where our DFT code's match a calculation with all the electrons."}, "notes": ["Sites are numbered by element in the order of the structure's list, and are given only where an element's atoms differ by 0.05 e or more.", "A Bader charge is not an oxidation state: in a salt it's usually smaller, and in an alloy it also counts how the atoms share the space.", "Our own script averages the atoms' charges, and gives any maximum of the density on a bond between two like atoms of a non-metal or metalloid to those atoms.", "The remaining notes are on the crystal's structure and ground state.", "In our tests on oxides of divalent Mn or Ni, the gap in r²SCAN with a U was mostly too narrow, by up to 1.8 eV.", "r²SCAN+U can choose the wrong magnetic order, or give one to a crystal that really has none."], "structure": {"cell": {"a": 5.62, "b": 12.585, "c": 11.649}, "sites": [["Sr", "8c", 0.1044, 0.0921, 0.1179], ["Mn", "8c", 0.1305, 0.2355, 0.8674], ["B", "8c", 0.1243, 0.5109, 0.8775], ["B", "8c", 0.1299, 0.1716, 0.6143], ["O", "8c", 0.0045, 0.726, 0.8072], ["O", "8c", 0.0995, 0.0615, 0.6052], ["O", "8c", 0.1177, 0.0902, 0.3366], ["O", "8c", 0.1733, 0.0647, 0.9035], ["O", "8c", 0.2093, 0.7226, 0.5456]], "relaxed_in": "r²SCAN+U (U = 1.7 eV on Mn)", "starting_structure": "a guess, made by putting other elements into another crystal's structure, and relaxing or resizing it with learned potentials"}, "values": {"mean_charges_e": {"Sr": 1.66, "Mn": 1.57, "B": 2.41, "O": -1.61}, "charges_of_unlike_sites_e": {"O1": -1.59, "O2": -1.65, "O3": -1.61, "O4": -1.6, "O5": -1.6}, "mean_basin_volumes_Å3": {"Sr": 16.2, "Mn": 10.1, "B": 1.6, "O": 14.7}}, "ground_state": {"method": "r²SCAN+U", "program": "our DFT code", "energy_above_hull_meV_per_atom": 0, "magnetic_order": "antiferromagnetic"}, "run_times": {"this_property": ["Our DFT code, r²SCAN+U single point with Bader charges (72 atoms, 60 k-points, spin-polarised): 3.4 min on 16 vCPUs (Intel Xeon)."]}}